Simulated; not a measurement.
{"material": "amorphous SiO₂/largely crystalline HfO₂ with an oxide layer of 75% Nb and 25% Sr", "family": "dipole layers between amorphous silica and largely crystalline hafnia", "design": {"dopant": "Sr", "codopant": "Nb", "share": 75}, "added_cations_1e14_per_cm2": {"Nb": 5.44, "Sr": 1.81}, "method": "Learned potentials made this structure. NEP89 quenched the two films, and PET-MAD relaxed them, and then, with every mass set to 25 u, melted the middle of the stack at 5000 K, held it at 3200 K for 4.5 ps, cooled it to 1400 K in 9 ps and then to 100 K, and relaxed it. r²SCAN at 500 eV (PAW, Γ point, dipole correction) then relaxed it for up to 12 steps, towards 0.12 eV/Å. Atoms tagged 0 stayed where the potentials put them, and those tagged 2 moved as one body. The undoped stacks' and crystalline oxides' values were calculated beforehand in the DFT code, with the same PAW files. A threshold shift is the vacuum step of a blank, which is the same stack with a layer of HfO₂, less this stack's.", "check_against_measurements": "This method missed its check: for six elements, differences between mean shifts were 0.32 V off, where 0.25 was allowed and predicting no change gives 0.44. That supports a large change's direction, and not its size. The other quantities are unchecked. No measured shift was compared for Nb. Measured with Sr alone, in other stacks: the most negative of five caps of unknown dose (Kirsch et al., Applied Physics Letters, 2008), whose shifts were 0.25 to 0.6 V in size (Sivasubramani et al., VLSI Symposium 2007).", "limits": "There is no silicon channel, gate metal or fixed charge, and the layer was put at the interface by hand. The potentials have no explicit long-range electrostatics. PET-MAD's energies favour large dipoles more than r²SCAN's do, so it probably exaggerates differences between layers. The slab's free faces can set its gap. The melt's height is fixed by an assumed volume for each oxide, which the added thickness mostly repeats.", "note": "This is one small glass. Its step scatters from glass to glass by 0.6 to 1.2 V, depending on the layer, so only the mean of many is a prediction. A state's shares are as the DFT code divides it among the atoms, and another division would give other shares.", "zero_of_the_shifts": "The blank only adds HfO₂ to HfO₂, which should shift nothing, yet its vacuum step lies 0.26 ± 0.05 V from that of the stack with no layer, for an unknown cause. So the zero of these shifts is unsure by about that much, and those from the blank were mostly more negative than the measured ones.", "threshold_shift_of_all_cells_V": {"mean": -0.516, "standard_error": 0.071, "cells": 128, "mean_from_the_stack_with_no_layer": -0.252}, "r2SCAN": {"vacuum_step_hafnia_less_silica_eV": -0.667, "slab_gap_eV": 3.407, "highest_filled_state_shares": {"O": 0.96, "Si": 0.0, "Hf": 0.03, "Nb": 0.01, "Sr": 0.0}, "lowest_empty_state_shares": {"O": 0.31, "Si": 0.01, "Hf": 0.03, "Nb": 0.64, "Sr": 0.0}, "threshold_shift_V": -0.299, "largest_force_left_eV_per_angstrom": 0.119, "dopants": {"Nb": {"effective_coordination_number": 4.75, "oxygen_bond_angstrom": 1.927, "share_of_its_oxygens_on_Si": 0.22, "share_of_its_oxygens_on_Hf": 0.59}, "Sr": {"effective_coordination_number": 4.01, "oxygen_bond_angstrom": 2.464, "share_of_its_oxygens_on_Si": 0.33, "share_of_its_oxygens_on_Hf": 0.56}}, "Si_O_Si_bridges": 44, "oxygens_on_one_Si": 8, "O_O_bonds": 0}, "HSE06_on_that_structure": {"vacuum_step_hafnia_less_silica_eV": -0.755, "slab_gap_eV": 4.533}, "structure_from_the_learned_potentials": {"cell_angstrom": [10.5, 10.5, 30.0], "elements": "O Si Si Si O O O Si O O O O O O O Si O O Si Si O O Si O O Si O O Si O Si O Si O Si O O O Si O O O O O Si Si O O O Si O O O O Si O O Si O O O O O Si O Si O Si Si Si O O O O Hf O O O Hf Hf O Hf O Hf Hf O O Hf O O O O Hf O O O O Hf Hf O O O Hf O O Hf O O O O Hf O Hf Hf O O Hf Hf Hf O O O O O O O O O Hf O O Hf Hf Hf Hf O O O O Hf O O O O O O O Nb O O O Nb O O O Nb O O O O O Sr Nb Nb O O Sr Nb O", "tags": "0001010110010101001110110111000101111000000100001001010101111010110001011212121111122222121211121222222211212221121212112122121111212212112221111111111111111111111111111", "positions_angstrom": [[7.743, 0.365, 5.778], [9.655, 6.299, 8.397], [7.18, 1.645, 6.653], [9.195, 6.817, 11.521], [1.966, 5.513, 5.98], [2.432, 4.028, 9.766], [10.245, 7.582, 7.612], [2.305, 8.87, 10.45], [9.808, 0.756, 11.159], [6.762, 8.245, 5.584], [7.498, 1.3, 8.231], [1.384, 2.264, 11.264], [8.402, 5.485, 7.746], [7.323, 1.25, 15.042], [0.429, 5.288, 8.318], [9.005, 1.096, 12.571], [3.124, 0.401, 7.004], [3.268, 7.054, 7.742], [8.667, 0.278, 15.345], [1.194, 3.802, 10.795], [6.017, 8.441, 11.895], [9.973, 4.476, 6.027], [4.863, 7.478, 11.279], [3.762, 8.652, 11.089], [5.882, 6.712, 7.571], [1.478, 6.52, 12.145], [8.46, 8.168, 11.982], [7.34, 9.894, 10.222], [1.796, 0.036, 7.874], [5.55, 1.588, 6.454], [4.544, 6.226, 8.329], [1.666, 7.393, 10.763], [3.195, 3.532, 8.421], [9.337, 6.746, 9.923], [8.64, 3.911, 11.395], [8.767, 2.709, 12.487], [10.456, 6.93, 12.534], [1.057, 1.199, 8.769], [6.973, 10.341, 8.78], [4.412, 6.795, 5.444], [4.245, 4.676, 7.947], [9.366, 8.758, 5.592], [4.045, 2.17, 8.53], [6.689, 5.783, 15.589], [7.913, 9.271, 6.173], [8.308, 4.665, 6.349], [7.144, 5.593, 5.545], [2.264, 9.379, 8.92], [10.038, 3.91, 10.51], [2.872, 6.86, 6.165], [5.365, 10.351, 8.422], [4.883, 6.656, 9.85], [7.734, 9.245, 7.821], [8.475, 9.22, 15.354], [6.051, 6.814, 5.959], [2.435, 7.646, 17.261], [7.751, 3.126, 6.323], [7.342, 9.307, 11.702], [9.61, 0.774, 14.051], [1.561, 10.145, 11.125], [3.586, 2.46, 18.78], [1.903, 3.441, 7.409], [6.523, 4.012, 13.584], [0.908, 4.65, 6.886], [1.486, 4.919, 11.918], [5.867, 1.034, 15.768], [0.64, 10.018, 6.903], [0.274, 8.526, 6.412], [4.538, 0.976, 7.572], [0.809, 0.953, 10.502], [1.712, 7.989, 5.774], [7.666, 0.134, 12.551], [6.208, 6.147, 18.898], [2.278, 5.879, 22.734], [10.081, 2.433, 20.38], [10.251, 2.384, 22.528], [6.471, 9.43, 19.083], [2.279, 9.38, 22.737], [4.979, 2.314, 20.387], [4.794, 5.821, 20.412], [8.843, 0.8, 16.973], [10.091, 5.882, 20.426], [0.875, 0.649, 20.863], [3.745, 9.378, 24.135], [6.409, 0.636, 23.033], [7.524, 2.387, 22.735], [4.996, 5.885, 22.551], [6.409, 7.634, 23.033], [6.765, 2.164, 19.246], [5.04, 0.632, 24.507], [5.275, 2.52, 15.577], [7.855, 4.136, 24.552], [10.118, 9.453, 20.386], [6.061, 0.583, 21.004], [0.964, 4.097, 20.766], [7.522, 9.385, 22.738], [8.724, 5.958, 18.878], [3.744, 2.378, 24.135], [9.001, 2.384, 24.116], [10.294, 7.634, 24.482], [7.853, 0.637, 24.55], [10.25, 5.883, 22.528], [3.743, 5.879, 24.133], [4.996, 9.384, 22.552], [8.988, 3.829, 15.891], [2.376, 0.671, 19.006], [2.596, 7.628, 24.551], [8.94, 7.661, 20.816], [2.597, 4.129, 24.551], [5.04, 7.63, 24.508], [1.165, 0.629, 23.016], [6.14, 7.648, 20.92], [7.014, 3.798, 15.524], [1.164, 4.129, 23.013], [2.81, 8.721, 15.128], [2.596, 0.628, 24.556], [7.507, 4.189, 19.144], [9.001, 5.883, 24.115], [2.325, 4.097, 19.137], [6.188, 4.197, 20.77], [10.295, 4.13, 24.484], [6.35, 4.11, 17.424], [10.292, 0.634, 24.483], [5.04, 4.132, 24.509], [8.838, 9.197, 18.737], [4.997, 2.386, 22.552], [2.429, 6.829, 13.383], [6.189, 0.606, 17.292], [4.928, 9.45, 20.435], [3.677, 9.328, 18.719], [2.279, 2.378, 22.737], [7.582, 7.671, 19.394], [1.164, 7.63, 23.013], [9.0, 9.383, 24.115], [5.211, 5.932, 17.003], [7.523, 5.884, 22.736], [1.205, 6.021, 19.09], [3.662, 0.631, 20.541], [7.854, 7.633, 24.55], [6.409, 4.134, 23.034], [10.25, 9.384, 22.528], [0.984, 2.247, 18.836], [1.146, 9.368, 18.994], [3.591, 5.474, 15.774], [0.918, 7.713, 20.852], [0.638, 1.84, 15.914], [8.931, 4.157, 20.737], [3.816, 9.336, 16.558], [9.115, 3.007, 18.541], [4.866, 10.375, 15.265], [7.138, 3.821, 10.759], [10.381, 3.029, 16.972], [1.416, 4.097, 17.151], [4.355, 3.28, 11.962], [2.85, 0.462, 17.021], [2.191, 7.71, 19.158], [8.521, 5.436, 12.077], [3.75, 5.558, 18.594], [4.913, 6.173, 12.239], [8.903, 0.744, 20.133], [0.576, 6.439, 15.46], [2.883, 2.655, 15.637], [7.673, 0.45, 18.534], [5.678, 4.38, 12.016], [3.593, 7.558, 20.476], [5.11, 7.917, 16.829], [8.765, 7.013, 14.858], [2.293, 6.829, 15.34], [3.685, 4.118, 20.702]]}, "structure_after_r2SCAN": {"cell_angstrom": [10.5, 10.5, 30.0], "elements": "O Si Si Si O O O Si O O O O O O O Si O O Si Si O O Si O O Si O O Si O Si O Si O Si O O O Si O O O O O Si Si O O O Si O O O O Si O O Si O O O O O Si O Si O Si Si Si O O O O Hf O O O Hf Hf O Hf O Hf Hf O O Hf O O O O Hf O O O O Hf Hf O O O Hf O O Hf O O O O Hf O Hf Hf O O Hf Hf Hf O O O O O O O O O Hf O O Hf Hf Hf Hf O O O O Hf O O O O O O O Nb O O O Nb O O O Nb O O O O O Sr Nb Nb O O Sr Nb O", "tags": "0001010110010101001110110111000101111000000100001001010101111010110001011212121111122222121211121222222211212221121212112122121111212212112221111111111111111111111111111", "positions_angstrom": [[7.743, 0.365, 5.778], [9.655, 6.299, 8.397], [7.18, 1.645, 6.653], [9.201, 6.843, 11.51], [1.966, 5.513, 5.98], [2.446, 4.066, 9.749], [10.245, 7.582, 7.612], [2.3, 8.892, 10.447], [9.826, 0.788, 11.101], [6.762, 8.245, 5.584], [7.498, 1.3, 8.231], [1.411, 2.295, 11.238], [8.402, 5.485, 7.746], [7.526, 1.614, 14.897], [0.429, 5.288, 8.318], [9.047, 1.155, 12.515], [3.124, 0.401, 7.004], [3.268, 7.054, 7.742], [8.806, 0.601, 15.306], [1.23, 3.842, 10.794], [6.026, 8.5, 11.853], [9.973, 4.476, 6.027], [4.872, 7.513, 11.28], [3.762, 8.663, 11.056], [5.882, 6.712, 7.571], [1.504, 6.574, 12.098], [8.477, 8.2, 11.983], [7.376, 9.935, 10.222], [1.796, 0.036, 7.874], [5.55, 1.588, 6.454], [4.544, 6.226, 8.329], [1.641, 7.417, 10.693], [3.195, 3.532, 8.421], [9.324, 6.78, 9.907], [8.669, 3.96, 11.312], [8.763, 2.748, 12.385], [10.48, 6.958, 12.504], [1.057, 1.199, 8.769], [6.973, 10.341, 8.78], [4.412, 6.795, 5.444], [4.245, 4.676, 7.947], [9.366, 8.758, 5.592], [4.045, 2.17, 8.53], [6.844, 6.187, 15.238], [7.913, 9.271, 6.173], [8.308, 4.665, 6.349], [7.144, 5.593, 5.545], [2.264, 9.379, 8.92], [10.095, 3.972, 10.482], [2.872, 6.86, 6.165], [5.365, 10.351, 8.422], [4.899, 6.637, 9.858], [7.734, 9.245, 7.821], [8.535, 9.564, 15.45], [6.051, 6.814, 5.959], [2.675, 8.155, 17.05], [7.751, 3.126, 6.323], [7.363, 9.35, 11.703], [9.751, 0.903, 13.962], [1.579, 10.174, 11.125], [3.874, 2.96, 18.529], [1.903, 3.441, 7.409], [6.571, 4.109, 13.37], [0.908, 4.65, 6.886], [1.543, 4.964, 11.916], [6.074, 1.474, 15.635], [0.64, 10.018, 6.903], [0.274, 8.526, 6.412], [4.538, 0.976, 7.572], [0.833, 0.979, 10.488], [1.712, 7.989, 5.774], [7.728, 0.16, 12.561], [6.513, 6.655, 18.649], [2.61, 6.394, 22.488], [10.387, 2.954, 20.13], [10.583, 2.899, 22.282], [6.725, 9.859, 18.844], [2.611, 9.895, 22.491], [5.274, 2.83, 20.136], [5.114, 6.329, 20.177], [9.028, 1.257, 16.855], [10.399, 6.383, 20.187], [1.204, 1.167, 20.608], [4.077, 9.894, 23.889], [6.741, 1.151, 22.787], [7.856, 2.902, 22.489], [5.328, 6.4, 22.304], [6.741, 8.148, 22.787], [7.065, 2.718, 19.016], [5.371, 1.148, 24.261], [5.505, 2.967, 15.493], [8.187, 4.651, 24.305], [10.41, 9.98, 20.158], [6.414, 1.071, 20.709], [1.28, 4.602, 20.527], [7.853, 9.9, 22.492], [9.043, 6.477, 18.622], [4.076, 2.893, 23.889], [9.333, 2.899, 23.869], [10.626, 8.149, 24.236], [8.185, 1.152, 24.304], [10.582, 6.398, 22.282], [4.075, 6.394, 23.886], [5.328, 9.899, 22.306], [9.206, 4.352, 15.611], [2.646, 1.179, 18.797], [2.928, 8.143, 24.305], [9.265, 8.15, 20.594], [2.928, 4.644, 24.304], [5.372, 8.145, 24.262], [1.497, 1.144, 22.77], [6.459, 8.137, 20.688], [7.218, 4.234, 15.283], [1.496, 4.644, 22.767], [3.077, 9.086, 14.854], [2.928, 1.143, 24.31], [7.805, 4.719, 18.9], [9.333, 6.398, 23.869], [2.623, 4.612, 18.9], [6.502, 4.722, 20.531], [10.627, 4.646, 24.238], [6.639, 4.632, 17.191], [10.624, 1.148, 24.237], [5.372, 4.647, 24.263], [9.109, 9.714, 18.572], [5.329, 2.901, 22.306], [2.501, 7.014, 13.245], [6.375, 1.072, 17.166], [5.216, 9.939, 20.206], [3.936, 9.797, 18.521], [2.611, 2.892, 22.491], [7.899, 8.159, 19.18], [1.496, 8.145, 22.767], [9.332, 9.898, 23.869], [5.47, 6.418, 16.763], [7.855, 6.399, 22.49], [1.508, 6.524, 18.87], [3.989, 1.141, 20.298], [8.186, 8.148, 24.304], [6.741, 4.65, 22.788], [10.582, 9.898, 22.282], [1.281, 2.761, 18.584], [1.417, 9.875, 18.762], [3.824, 5.925, 15.625], [1.242, 8.236, 20.613], [0.814, 2.342, 15.69], [9.233, 4.677, 20.5], [4.023, 9.761, 16.326], [9.432, 3.564, 18.3], [5.073, 10.842, 15.079], [7.228, 3.915, 10.572], [10.622, 3.597, 16.71], [1.691, 4.601, 16.899], [4.45, 3.361, 11.705], [3.056, 0.881, 16.807], [2.488, 8.233, 18.97], [8.546, 5.458, 12.039], [4.045, 6.08, 18.376], [4.933, 6.228, 12.243], [9.208, 1.275, 19.931], [0.773, 6.92, 15.395], [3.132, 3.062, 15.468], [7.87, 0.923, 18.407], [5.74, 4.49, 11.808], [3.899, 8.051, 20.277], [5.361, 8.398, 16.61], [8.984, 7.4, 14.83], [2.496, 7.245, 15.196], [3.996, 4.615, 20.456]]}, "run_times": ["melt and quench of 2 cells with the learned potential PET-MAD, 64 runs (169 atoms): 2,205 to 4,944 s each on 4 vCPUs (AMD EPYC, Intel Xeon).", "r²SCAN relaxation, 128 runs (169 atoms): 111 to 1,099 s each on 16 vCPUs (AMD EPYC, Intel Xeon).", "HSE06 single point, 4 runs (169 atoms): 455 to 618 s each on 16 vCPUs (AMD EPYC)."]}